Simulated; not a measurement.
{"formula": "EuV2Al20", "space_group": "Fd-3m", "property": "magnetic moments under pressure", "method": {"name": "r²SCAN, from cells of slightly less and more volume with the shape and atoms relaxed, at 0 K", "program": "dft", "known_error": "In our tests of r²SCAN on three strongly magnetic metals, the net moment's fall with pressure was within 12% of the measured one in two of them, but three times too small in YFe₂, and in 29 crystals whose d ln m/d ln V was 1 or more, another meta-GGA found no magnetic order in half, and typically differed by a factor of two in the rest."}, "notes": ["The remaining notes are on the crystal's structure and ground state.", "r²SCAN puts Eu's filled 4f levels too high, which narrows the gap of a compound of divalent Eu or closes it, and its volume can be 5% too small. It also binds trivalent Eu too weakly, by about 0.6 eV for each Eu atom beyond its usual error, in our test against measurement.", "r²SCAN can choose the wrong magnetic order in a metal."], "caution": "The crystal's structure or ground state is in some doubt; see the notes after the results.", "values": {"log_moment_slope_with_log_volume": 0.18, "hydrostatic_bulk_modulus_GPa": 97.2}, "structure": {"origin_choice": 2, "cell": {"a": 14.432}, "sites": [["Eu", "8a", 0.125, 0.125, 0.125], ["V", "16d", 0.5, 0.5, 0.5], ["Al", "16c", 0, 0, 0], ["Al", "48f", 0.4867, 0.125, 0.125], ["Al", "96g", 0.0589, 0.0589, 0.326]], "relaxed_in": "r²SCAN", "starting_structure": "a calculated one from the Materials Project"}, "ground_state": {"method": "r²SCAN", "program": "dft", "energy_above_hull_meV_per_atom": 0, "magnetic_order": "ferromagnetic", "kind_of_order_is_decided_in_this_method": false}, "notes_on_the_results": {"notes": ["With 2% less and more volume (steps of 0.02 in ln V), and the shape and atoms relaxed, in the same magnetic order, the pressure changes by +2.03 and −1.86 GPa, which is a bulk modulus of 97.2 GPa.", "The integral of the spin density's size, which is 0.33 μB per atom, changes by −0.33% when squeezed and by +0.39% when stretched, so d ln m/d ln V is 0.18. The net moment changes by +0.017 and −0.016 μB per formula unit.", "The remaining notes are on the crystal's structure and ground state.", "The magnetic order is undecided, since the lowest states are too close to rank with confidence."]}, "run_times": {"this_property": ["r²SCAN relaxation in a fixed cell, 3 runs (46 atoms, 5×5×5 k-mesh, spin-polarised, 3 steps): 44 to 54 s each on 16 vCPUs (AMD EPYC), summing to 2.5 min."]}}